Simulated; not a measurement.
{"formula": "CsCaYCl6", "space_group": "P312", "property": "band gap", "method": {"name": "HSE06, without phonons or spin–orbit coupling, but for the values that name the coupling", "program": "dft"}, "notes": ["HSE06's band edges were sought on its k-mesh, at points where the ground state's bands lie at or near their edges, and where its own levels pointed to a narrower gap. So a place that symmetry doesn't fix is usually taken from those bands, and is only rough.", "Coordinates of k are in the reciprocal axes of the conventional cell."], "structure": {"cell": {"a": 7.054, "c": 7.351}, "sites": [["Cs", "1a", 0, 0, 0], ["Ca", "1d", "1/3", "2/3", 0.5], ["Y", "1f", "2/3", "1/3", 0.5], ["Cl", "6l", 0.3849, 0.0089, 0.7083]], "relaxed_in": "r²SCAN+rVV10", "starting_structure": "a calculated one from the Alexandria database"}, "values": {"band_gap_eV": 6.9, "gap_type": "indirect", "valence_top_at": "L", "conduction_bottom_at": "H", "least_direct_gap_eV": 6.95, "least_direct_gap_at": "near k = (0.43, 0, 0)", "band_gap_with_spin_orbit_eV": 6.87}, "ground_state": {"method": "r²SCAN+rVV10", "program": "dft", "energy_above_hull_meV_per_atom": 38, "band_gap_eV": 5.96, "magnetic_order": "none"}, "notes_on_the_results": {"notes": ["At their nearest, the two edges' k-points lie 0.30 Å⁻¹ apart.", "The gap with spin–orbit coupling is HSE06's, less the 0.03 eV that the coupling takes from the gap in r²SCAN on this structure."], "on_the_method": {"known_error": "In our tests on 19 halides to which it gave over 6 eV, HSE06 was 2 eV narrower than the measured gap on average."}}, "run_times": {"this_property": ["HSE06 single point with band energies (9 atoms, 3×3×3 k-mesh, bands at 7 k-points): 26 s on 16 vCPUs (AMD EPYC).", "r²SCAN single point, 2 runs (9 atoms): 7 s (48 k-points) and 17 s (150 k-points) on 4 vCPUs (AMD EPYC).", "r²SCAN single point with band energies, 3 runs (9 atoms, 48 k-points): from 10 s (bands at 15 k-points) to 15 s (bands at 49 k-points) on 4 vCPUs (AMD EPYC), summing to 36 s.", "r²SCAN+SOC single point with band energies (9 atoms, 48 k-points, with a search for the band edges over many further k-points): 22 s on 16 vCPUs (AMD EPYC).", "Together these used 17 vCPU-minutes.", "Of these, the runs added for a study of the band edges with spin–orbit coupling (methods run: r²SCAN, r²SCAN+SOC) used 9.9 vCPU-minutes.", "A calculation may also rest on runs that weren't added for it."]}}